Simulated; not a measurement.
{"material": "amorphous B₄₆N₂₉C₂₅ at 2.186 g/cm³", "family": "covalent amorphous films", "design": {"base": "B", "second": "C", "second_percent": 25, "third": "N", "third_percent": 29, "fourth": null, "fourth_percent": 0, "packing": 65}, "nominal_atomic_percent": {"B": 46.0, "C": 25.0, "N": 29.0}, "method": "One cell of this glass, which learned potentials quenched from the melt and DFT then relaxed. One cell's values scatter about the glass's. Springs hindered gas molecules from forming while it was hot, and where there is Si they also hinder any O from bonding to C or H. The density is an input. So fast a quench leaves far more dangling bonds than a real film has, and the composition may really crystallise or unmix. VASP then calculated the cells in r²SCAN+rVV10 at one k-point, without spin. A cell counts as relaxed if no force is over 0.15 eV/Å. A learned potential proposes how the ions follow a strain or a field, and directions in which it slides are pinned. That can leave one cell's modulus a fifth too high. The moduli are Voigt's averages, an upper bound. Neighbours are counted within 0.4 Å of the sum of their covalent radii but not across four-membered rings, and their means are over the atoms other than hydrogen. The mean bond length averages each kind of bond's median, and leaves out bonds to hydrogen. The formation energy is from the elements' crystals and molecules, whose runs had their own cutoff and k-meshes, with no correction. The electrons' responses are plain r²SCAN's. The spectrum is of independent electrons on a finer mesh, with the empty bands raised by HSE06's shift. The index is at 633 nm, from ε∞ in a finite field, with that spectrum's dispersion. A defect's absorption can pull a cell's index below √ε∞.", "check_against_measurements": {"summary": "Against measurements on deposited films, at their measured densities, this method's mean error, and its root-mean-square error in a change, were: Young's modulus 15% high and 31% (9 cases, and 4 with no value); index 31% high and 76% (10 cases, and 7 with no value); dielectric constant κ 4% low and 23% (13 cases, and 1 with no value). Over amorphous materials of all sorts, they were 1% high and 2% for 50 bond lengths, and 1% high and 13% for 53 coordination numbers. The index did no better than predicting no change. No formation energy or thermal conductivity was compared.", "properties": {"Young's modulus": {"bar": "missed, with an error in a change of 31%, against a bar of 22% and 143% for predicting no change", "least_change_taken_as_resolved": "37%"}, "dielectric constant κ": {"bar": "missed, with an error in a change of 23%, against a bar of 15% and 40% for predicting no change", "least_change_taken_as_resolved": "27%"}, "mean bond length": {"bar": "missed, with an error in a change of 2.7% among films, against a bar of 2% and 22% for predicting no change", "least_change_taken_as_resolved": "4%"}, "mean coordination number": {"bar": "missed, with an error in a change of 13% (15% among films), against a bar of 10% and 69% for predicting no change", "least_change_taken_as_resolved": "17%"}}, "failed": {"refractive index": "an error in a change of 76%, against a bar of 3.5% and 18% for predicting no change"}}, "atoms_in_the_cell": {"B": 45, "C": 25, "N": 29}, "density_g_per_cm3": 2.186, "youngs_modulus_gpa": 226.083, "mean_coordination": 3.232, "mean_bond_length_angstrom": 1.513, "formation_energy_ev_per_atom": -0.318, "pressure_gpa": -2.128, "bulk_modulus_gpa": 161.533, "shear_modulus_gpa": 89.239, "failures": [], "structure_from_the_learned_potential": {"cubic_cell_side_angstrom": 9.677, "positions_angstrom": {"B": [[6.023, 3.668, 1.226], [6.853, 6.241, 7.837], [1.313, 0.412, 7.636], [1.551, 4.353, 2.125], [4.931, 5.751, 9.629], [1.446, 0.809, 2.446], [9.249, 4.495, 4.903], [1.99, 8.51, 7.059], [2.645, 8.185, 3.109], [5.079, 1.264, 5.486], [8.614, 0.514, 3.304], [2.927, 6.821, 8.612], [3.679, 1.657, 1.67], [2.112, 0.797, 5.12], [7.883, 9.125, 5.21], [4.713, 2.623, 9.012], [7.519, 2.123, 9.045], [2.699, 2.92, 3.897], [4.17, 7.337, 6.463], [4.298, 4.816, 7.503], [3.559, 0.757, 3.781], [0.093, 3.376, 0.344], [9.568, 2.831, 2.971], [2.326, 4.731, 9.437], [4.918, 9.1, 1.739], [6.194, 3.798, 8.232], [8.285, 8.921, 0.415], [5.156, 7.304, 2.276], [2.379, 1.581, 0.056], [6.136, 1.521, 2.136], [3.199, 5.468, 5.821], [0.086, 8.134, 2.014], [0.867, 4.551, 7.163], [6.392, 7.996, 9.613], [1.002, 8.232, 9.355], [8.567, 2.053, 5.279], [8.159, 3.961, 7.029], [1.922, 6.597, 1.228], [7.578, 9.572, 7.704], [5.824, 3.539, 3.751], [5.819, 5.707, 5.194], [1.534, 2.75, 7.877], [2.051, 3.085, 6.311], [1.916, 5.484, 3.92], [8.61, 1.548, 1.457]], "C": [[4.393, 0.037, 4.877], [1.051, 3.981, 8.775], [8.144, 6.763, 4.444], [3.592, 5.406, 8.783], [9.228, 5.871, 4.065], [4.118, 8.326, 5.213], [0.721, 6.265, 3.425], [6.232, 2.851, 9.51], [5.642, 5.084, 3.775], [8.09, 8.077, 4.112], [5.12, 2.528, 6.306], [6.202, 8.271, 1.483], [5.569, 2.639, 5.028], [7.135, 6.487, 5.462], [4.663, 5.803, 6.328], [7.515, 8.972, 1.78], [3.224, 7.578, 4.427], [7.222, 7.265, 6.637], [4.827, 3.304, 7.54], [5.424, 5.755, 2.567], [5.978, 6.691, 8.997], [5.436, 5.103, 1.29], [8.569, 8.641, 2.864], [8.164, 2.391, 6.758], [1.289, 7.333, 2.51]], "N": [[4.946, 0.834, 1.777], [2.223, 2.275, 5.141], [0.386, 3.615, 1.794], [9.101, 3.143, 4.32], [8.712, 2.315, 0.278], [2.181, 4.55, 6.352], [8.349, 0.746, 4.732], [2.818, 6.291, 4.722], [9.646, 8.529, 0.625], [7.442, 0.847, 2.102], [2.141, 5.206, 1.141], [7.738, 1.403, 7.7], [2.168, 0.147, 3.604], [9.658, 1.364, 2.56], [2.257, 0.965, 1.332], [1.603, 1.491, 8.513], [7.186, 4.768, 7.725], [6.146, 2.949, 2.462], [3.944, 8.144, 2.205], [9.339, 4.6, 6.393], [2.059, 7.327, 9.655], [3.052, 7.589, 7.368], [7.548, 8.651, 6.553], [3.53, 2.119, 3.118], [0.957, 8.764, 8.05], [3.627, 2.33, 0.231], [7.375, 8.989, 9.006], [2.163, 4.181, 3.46], [1.788, 0.066, 6.283]]}}, "structure_relaxed_by_dft": {"cubic_cell_side_angstrom": 9.677, "positions_angstrom": {"B": [[6.024, 3.728, 1.233], [6.835, 6.272, 7.867], [1.316, 0.384, 7.605], [1.574, 4.348, 2.141], [4.893, 5.777, 9.659], [1.463, 0.803, 2.421], [9.26, 4.5, 4.894], [1.976, 8.481, 7.044], [2.643, 8.176, 3.081], [5.083, 1.238, 5.466], [8.638, 0.515, 3.311], [2.908, 6.79, 8.589], [3.691, 1.659, 1.652], [2.032, 0.75, 5.075], [7.879, 9.138, 5.233], [4.705, 2.648, 9.017], [7.499, 2.164, 9.08], [2.688, 2.885, 3.903], [4.17, 7.303, 6.454], [4.304, 4.793, 7.487], [3.564, 0.72, 3.756], [0.111, 3.378, 0.35], [9.573, 2.861, 2.97], [2.354, 4.706, 9.464], [4.93, 9.12, 1.718], [6.192, 3.808, 8.193], [8.28, 8.933, 0.446], [5.178, 7.336, 2.305], [2.404, 1.557, 0.024], [6.139, 1.545, 2.122], [3.192, 5.472, 5.828], [0.107, 8.162, 2.017], [0.897, 4.454, 7.17], [6.401, 8.015, 9.642], [0.998, 8.224, 9.353], [8.526, 2.075, 5.268], [8.158, 4.002, 7.026], [1.935, 6.571, 1.227], [7.572, 9.596, 7.731], [5.805, 3.551, 3.751], [5.86, 5.707, 5.233], [1.479, 2.757, 7.876], [1.995, 3.07, 6.282], [1.919, 5.469, 3.913], [8.609, 1.55, 1.465]], "C": [[4.412, 0.002, 4.854], [1.063, 3.984, 8.804], [8.193, 6.773, 4.479], [3.606, 5.375, 8.78], [9.254, 5.867, 4.051], [4.128, 8.289, 5.208], [0.732, 6.258, 3.389], [6.215, 2.952, 9.521], [5.694, 5.112, 3.803], [8.122, 8.092, 4.146], [5.126, 2.504, 6.304], [6.232, 8.278, 1.507], [5.529, 2.617, 4.995], [7.213, 6.49, 5.521], [4.676, 5.776, 6.325], [7.527, 8.997, 1.817], [3.207, 7.563, 4.411], [7.224, 7.302, 6.684], [4.833, 3.272, 7.529], [5.457, 5.81, 2.601], [5.949, 6.714, 9.005], [5.409, 5.156, 1.32], [8.596, 8.65, 2.881], [8.123, 2.408, 6.768], [1.293, 7.322, 2.484]], "N": [[4.965, 0.849, 1.728], [2.17, 2.223, 5.131], [0.387, 3.646, 1.786], [9.053, 3.162, 4.303], [8.7, 2.311, 0.29], [2.242, 4.498, 6.37], [8.333, 0.758, 4.741], [2.781, 6.292, 4.732], [9.644, 8.557, 0.629], [7.442, 0.865, 2.104], [2.209, 5.178, 1.173], [7.723, 1.452, 7.713], [2.144, 0.12, 3.592], [0.003, 1.382, 2.574], [2.26, 0.926, 1.288], [1.676, 1.477, 8.446], [7.16, 4.785, 7.697], [6.136, 2.972, 2.456], [3.959, 8.157, 2.18], [9.352, 4.595, 6.385], [2.032, 7.281, 9.636], [3.04, 7.553, 7.352], [7.555, 8.68, 6.589], [3.513, 2.08, 3.114], [0.946, 8.753, 8.044], [3.624, 2.347, 0.226], [7.357, 9.04, 9.04], [2.142, 4.152, 3.498], [1.746, 0.007, 6.238]]}}, "run_times": ["melt and quenches on learned NEPs in LAMMPS, and an anneal on PET-MAD-S 1.6, 6 runs (99 to 101 atoms): 6,233 to 6,717 s each on 4 vCPUs (AMD EPYC).", "r²SCAN+rVV10 relaxation in VASP, 6 runs (99 to 101 atoms): 262 to 719 s each on 16 vCPUs (AMD EPYC).", "r²SCAN response to a field in VASP, 4 runs (99 to 101 atoms): 572 to 2,295 s each on 16 vCPUs (AMD EPYC, Intel Xeon).", "r²SCAN+rVV10 force constants in VASP, with no result: 370 s on 16 vCPUs (AMD EPYC).", "r²SCAN+rVV10 elastic constants in VASP, 6 runs (99 to 101 atoms): 378 to 636 s each on 16 vCPUs (AMD EPYC, Intel Xeon).", "HSE06 levels in VASP, 4 runs (99 to 101 atoms): 39 to 105 s each on 16 vCPUs (AMD EPYC, Intel Xeon).", "r²SCAN optical spectrum in VASP, 4 runs (99 to 101 atoms): 293 to 513 s each on 16 vCPUs (AMD EPYC).", "r²SCAN+rVV10 force constants in VASP, 3 runs (99 to 101 atoms): 329 to 702 s each on 16 vCPUs (AMD EPYC, Intel Xeon).", "a step, with no result: 6,625 s on 16 vCPUs (AMD EPYC)."]}